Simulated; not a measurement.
{"formula": "KAu(IO3)4", "space_group": "C2", "property": "point defect", "of": {"defect": "Cl on O's site", "site": ["O", "4c", 0.1177, 0.82, 0.4043]}, "method": {"name": "r²SCAN supercell at one k-point, searched from several starting structures in PBEsol, corrected for its size, and set against HSE06's band edges", "program": "VASP 6.6.1, with our DFT code for the band edges and the permittivity, and pydefect 0.10.1 for the correction"}, "notes": ["The remaining notes are on the crystal's structure and ground state.", "In our tests on compounds of Rh, Ir, Pd, Pt or Au with oxygen or a halogen, the gap in r²SCAN was typically 30 to 50% narrower than HSE06's, which may itself be too wide."], "caution": "Some of these results are doubtful; see the notes after them.", "values": {"host_band_gap_eV": 3.74, "stable_charges": [1, 0, -1], "transition_levels": [{"charges": "+1/0", "above_valence_band_eV": 2.62, "below_conduction_band_eV": 1.11}, {"charges": "0/-1", "above_valence_band_eV": 2.91, "below_conduction_band_eV": 0.83}], "formation_energy_with_fermi_level_at_valence_band_top_eV": {"+1": -0.17, "0": 2.45, "-1": 5.36}, "formation_energy_with_fermi_level_in_mid_gap_eV": 1.7, "growth_for_these_energies": {"chemical_potentials_from_elements_at_0_K_eV": {"Cl": -1.2, "O": 0.0}, "in_equilibrium_with": ["Cl₂ gas at 1000 K and 1 bar", "solid K₂Au(IO₃)₅ from the Materials Project", "solid Au₂O₃ from the Materials Project"]}, "unpaired_electrons": {"+1": 0, "0": 1, "-1": 0}, "capture_of_a_carrier": {"charge_before": 0, "captures": "hole", "zero_phonon_line_eV": 2.62, "relaxation_energy_eV": 1.49, "mean_phonon_energy_meV": 32, "huang_rhys_factor": 46.8, "classical_barrier_to_nonradiative_capture_eV": 0.22, "emission_peak_if_radiative_eV": 1.14, "emission_width_at_300_K_eV": 0.69}}, "structure": {"cell": {"a": 13.477, "b": 5.485, "c": 8.373, "beta": 108.96}, "sites": [["K", "2a", 0, -0.008, 0], ["Au", "2b", 0, 0.8187, 0.5], ["I", "4c", 0.1533, 0.506, 0.3423], ["I", "4c", 0.1786, 0.5553, 0.8341], ["O", "4c", 0.0263, 0.4297, 0.1983], ["O", "4c", 0.1029, 0.8366, 0.7308], ["O", "4c", 0.1177, 0.82, 0.4043], ["O", "4c", 0.15, 0.3466, 0.5291], ["O", "4c", 0.1984, 0.1473, 0.1888], ["O", "4c", 0.1962, 0.6819, 0.0409]], "relaxed_in": "r²SCAN", "starting_structure": "a calculated one from the Materials Project"}, "ground_state": {"method": "r²SCAN", "program": "our DFT code", "energy_above_hull_meV_per_atom": 0, "magnetic_order": "none"}, "notes_on_the_results": {"notes": ["Charges from +1 to −1 were calculated, in a supercell of 72 atoms whose images lie 10.0 Å apart. There, at one mean-value k-point, away from Γ, VASP relaxed 13 defect structures with PBEsol, and then, with r²SCAN, the best at each charge that the defect held. A relaxation stops, often at its first step in the second functional, once it is predicted to gain under 4 meV more in the first or 8 meV in the second, and that gain is counted. One that runs out of steps may have up to 50 meV left. The size correction (after Kumagai and Oba) uses a static permittivity of 6.8 to 11.2 by axis. Of three sites it is on the one that is lowest at a charge of +1, by 0.02 and 0.39 eV in PBEsol. Its other charges were started only there, and on another site its levels may differ. Of the six sites that O has, only three were calculated.", "Aligned by the mean electrostatic potential, HSE06's valence-band top lies 0.69 eV below r²SCAN's, and its conduction-band bottom 0.44 eV above r²SCAN's, whose gap is 2.61 eV with the supercell's settings. These values leave out spin–orbit coupling, which widens the ground state's gap by 0.02 eV. Unless it is said below, a deep level stays put while those edges move, so its depth changes by that edge's shift.", "At a charge of +1, it has 1 Au at 2.26 Å, 1 I at 2.75 Å and 1 K at 3.25 Å, where O had 1 I at 1.91 Å, 1 Au at 2.00 Å and 1 K at 3.37 Å, and lies 0.4 Å off the site. At a charge of 0, with one unpaired electron and 65% of the atoms' spin on one I and one O, it has 1 Au at 2.25 Å, 1 I at 3.02 Å and 1 K at 3.17 Å, where O had 1 I at 1.91 Å and 1 Au at 2.00 Å, and lies 0.5 Å off the site, and one I atom has moved 0.7 Å away from the defect's site. At a charge of −1, it has 1 Au at 2.24 Å and 1 K at 3.15 Å, where O had 1 I at 1.91 Å and 1 Au at 2.00 Å (of which 1 I is now 3.16 Å away), and lies 0.6 Å off the site, and one I atom has moved 0.8 Å away from the defect's site.", "By these energies the crystal can't form from I₂ and O₂ at 1000 K and 1 bar (−1.06 eV for I and −1.10 eV for O), so the growth that needs the least of those gases is taken, whether or not it is the best.", "At a charge of 0 the defect can capture a hole from the valence-band top, which frees 2.62 eV. The atoms then move, by 9.6 amu^½ Å in mass-weighted distance, and give 1.49 eV to phonons, so the emission peaks at 1.14 eV. Of that relaxation, 0.24 eV is the correction for the cell's size, mostly for the ions' polarisation beyond it. The motion and its forces are only those within the cell. By the forces that set off that motion, the phonons' mean energy is 32 meV, and so the Huang–Rhys factor is 47. That makes the band 0.51 eV wide at half its height in the cold, and 0.69 eV at 300 K. The two states' parabolas cross 0.22 eV up, which is the classical barrier to capture without light. Any error in HSE06's gap passes into these energies. Stiff modes rule the phonons' mean energy, so the Huang–Rhys factor is a lower bound. The hole is taken from its band's edge, though by this method it first traps itself in this crystal, by 0.72 eV, which would lower the zero-phonon line by as much. In our tests in GaN, this method's emission peaks were 0.15 to 0.9 eV too low.", "With the Fermi level less than 0.17 eV above the valence-band top its energy is below zero, so it would form until it had pushed the Fermi level back.", "By this method, the last electron at a charge of −1 is bound hardly more deeply, if at all, than one that traps itself in the perfect crystal, which gains 0.88 eV with its self-interaction avoided. So it may belong or pass to the host, and that charge may not be stable. Only the nearest neighbours are listed, so longer bonds may be left out. HSE06 often makes so wide a gap too narrow, by a few tenths of an eV or, in the widest, by over 2 eV, so levels may lie further from one edge or both than is given, and one just inside the true gap may be missed. The edges' error also passes into the formation energies of charged states, and of those with a shallow or localised carrier.", "Another form of this crystal is 2 meV per atom lower, so this one may be unstable to a distortion that this supercell can't hold."], "on_the_method": {"known_error": "Twenty donors' levels were 0.15 eV from measured ones on average, but the seven deeper than 0.1 eV were 0.4 off and the worst 1.4; formation energies were 0.5 eV off for Schottky and Frenkel pairs, nearly all in halides, and a like calculation of neutral oxygen vacancies was 0.8 eV off."}}, "run_times": {"this_property": ["Our DFT code, r²SCAN single point (18 atoms, 36 k-points): 22 s on 4 vCPUs (Intel Xeon).", "Our DFT code, HSE06 single point with band energies (18 atoms, 36 k-points, bands at 3 k-points): 4.1 min on 16 vCPUs (Intel Xeon).", "Our DFT code, r²SCAN single point with band energies (18 atoms, 72 k-points, bands at 4 k-points): 38 s on 4 vCPUs (Intel Xeon).", "Our DFT code, r²SCAN DFPT Γ-point phonons, permittivity and Born charges with their ground state (18 atoms, 50 k-points, further k-points of its own for the field's response): 96 s on 16 vCPUs (Intel Xeon).", "pydefect, finite-size charge corrections, 14 runs: 2 to 3 s each on 4 vCPUs, summing to 34 s.", "Its runs, timed or not, include those on the perfect crystal, and any on an element, but not those behind its hull of competing phases."]}}